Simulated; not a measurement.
{"step": "cyclo[C(CHC)CH(O)CHCHCH]* + O* → cyclo[C(CHC)CH(O)CHCCH]* + OH*", "face": "Rh(100)", "about": "Part of a network of reactions for the thermal atomic layer deposition of Rh on itself. The slab was cut from the crystal at rev-vdW-DF2's lattice (a = 3.811 Å), and is 7.6 Å thick, with its lowest 60% of atoms held. In rev-vdW-DF2 its surface energy is 14% above that of the lowest face that was tried, (111). In rev-vdW-DF2's tests of this slab with Cl, CO and an adatom, a finer k-mesh than the energies' moved an energy of adsorption by up to 0.01 eV (0.6%), a wider cell (where the site was the same) by 0.007 eV (0.4%), and more held layers by 0.02 eV (1.1%), where the percentages are of those energies' mean size.", "method": "Plane-wave PAW DFT in our DFT code. rev-vdW-DF2 made the structures and vibrations, from starts that learned potentials proposed, and r²SCAN+rVV10, optB88-vdW and RPBE are single points on those structures. optB88-vdW is close kin to rev-vdW-DF2, so their agreement shows little, and RPBE has no dispersion, so it binds large fragments too weakly. A star marks what is adsorbed. Each fragment is alone in its cell on a clean face, where a film that grows is crowded and rough. Energies are electronic, with no zero-point energy unless they say so. The slab is Rh80, with its lowest 48 atoms held, in a cell of 1.16 nm² by 25 Å, with a dipole correction. Its k-mesh is 2×2 shifted for structures and 3×3 for energies, which are extrapolated from a Gaussian smearing of 0.2 eV. Each energy had a search for lower electronic states. rev-vdW-DF2's also tested for a magnet, and the other methods have spin only where it found one. Wavenumbers are with the slab held still, so by the reduced mass the stretch of a bond to one of its atoms is too low, by up to about half where that atom is much the lighter. Reactants and products are each at their lowest found, and apart, from runs that aren't among those timed here. Atoms count as bonded within 1.22 times the sum of their covalent radii plus 0.1 Å, and hollows of different stacking aren't told apart.", "search": "The learned potential PET-MAD began 18 scans and 40 guesses with the bonds half made, and refined the lowest, which it also tried at 24 other places. Another learned potential climbed from 32 copies of the lowest tops. DFT tried 3 of the lowest paths, and a lower one may exist. Moves between sites and conformers are taken to be faster than the step. One calculator jumped between all these structures, which is the likely cause of any warning on its trajectory's energy.", "known_errors": ["Against 15 barriers of small molecules on Ru, Rh, Ir and NiAl, derived from measurements (three are those of functionals that match molecular beams, one of them RPBE), the mean absolute error was 0.41 eV (46% of the mean size) in rev-vdW-DF2, 0.50 (55%) in r²SCAN+rVV10, 0.35 (39%) in optB88-vdW and 0.16 (18%) in RPBE. On average rev-vdW-DF2 put the 7 from the gas 0.56 eV (77%) too low, the 5 splittings on the surface 0.29 eV (31%) too low and the 3 recombinations 0.28 eV (22%) too high. In rev-vdW-DF2, 29 differences between them of over 0.2 eV (0.87 on average) were 58% off, and 86% had the right sign. So rev-vdW-DF2 missed our pass mark (0.2 eV and 25%, with differences under 50% off and 85% right in sign). RPBE met it. Trends between faces are barely tested. No measured case had a halogen, a precursor or a large ligand, or was on Mo or a silicide.", "A random 162 steps were searched again on PET-MAD alone, about three times as hard and from another seed. In rev-vdW-DF2 its top was over 0.1 eV lower (about 14% of a typical barrier) in 24, and that much higher in 11. Only 10 of the lower ones were converged saddles that lead to the products, and those were at most 0.5 eV lower.", "As a test of the program alone, VASP made r²SCAN+rVV10 single points on the same structures for 1099 steps of smaller fragments without spin. Its barriers differed from our DFT code's by a mean 0.004 eV (0.6% of their mean size), and by at most 0.03."], "outcome": "The top is a saddle that was converged on DFT's forces, with a negative curvature along its mode. DFT relaxations from its two sides gave the structures before and after it. Those could stop at 0.05 eV/Å, so either may be a shelf and no true minimum.", "top_above_the_reactants_eV": {"rev-vdW-DF2": 1.38, "r²SCAN+rVV10": 1.49, "optB88-vdW": 1.45, "RPBE": 1.45, "range": "0.11 eV, 8% of their mean size (0.11 eV without RPBE)"}, "reaction_energy_eV": {"rev-vdW-DF2": 0.48, "r²SCAN+rVV10": 0.51, "optB88-vdW": 0.55, "RPBE": 0.51, "range": "0.07 eV, 14% of their mean size (0.07 eV without RPBE)", "signs": "agree"}, "rates": {"about": "By transition-state theory, at kT/h over the highest in free energy of the top and the two sides, with no tunnelling, diffusion or count of equivalent paths. Where two fragments meet, a constant is per site, and is to be multiplied by both coverages. The adsorbate's atoms vibrate harmonically on a rigid slab, with imaginary modes and those under 50 cm⁻¹ raised to that, which understates the entropy of what is loosely bound.", "°C": [200, 300, 400], "forward": {"rev-vdW-DF2_zero_point_change_to_the_top_eV": -0.14, "rev-vdW-DF2_prefactor_over_the_top_at_300_°C_per_s": "2.8e+12", "log10_rate_constant_per_s": {"rev-vdW-DF2": [-0.8, 1.5, 3.2], "r²SCAN+rVV10": [-2.0, 0.6, 2.4], "optB88-vdW": [-1.5, 0.9, 2.7], "RPBE": [-1.5, 0.9, 2.7], "range": [1.2, 0.9, 0.8], "range_without_RPBE": [1.2, 0.9, 0.8]}}, "backward": {"rev-vdW-DF2_zero_point_change_to_the_top_eV": -0.08, "rev-vdW-DF2_prefactor_over_the_top_at_300_°C_per_s": "4.0e+12", "log10_rate_constant_per_s": {"rev-vdW-DF2": [3.9, 5.4, 6.5], "r²SCAN+rVV10": [3.0, 4.7, 5.9], "optB88-vdW": [3.9, 5.4, 6.5], "RPBE": [3.4, 5.0, 6.2], "range": [0.9, 0.7, 0.6], "range_without_RPBE": [0.9, 0.7, 0.6]}}}, "in_rev-vdW-DF2": {"apart": {"cyclo[C(CHC)CH(O)CHCHCH]*": "C to 4 Rh; C to 1 Rh (×5); O to 2 Rh", "O*": "O to 4 Rh", "cyclo[C(CHC)CH(O)CHCCH]*": "C to 3 Rh; C to 1 Rh (×3); C to 2 Rh (×2); O to 2 Rh", "OH*": "O to 2 Rh"}, "along_the_path": {"before": {"eV_against_the_top_on_the_structures_mesh": -1.29, "parting_C7–H8_Å": 1.09, "forming_H8–O14_Å": 2.75, "bonded": "C to 4 Rh; C to 1 Rh (×5); O to 2 Rh (×2)"}, "top": {"eV_against_the_top_on_the_structures_mesh": 0.0, "parting_C7–H8_Å": 1.42, "forming_H8–O14_Å": 1.26, "bonded": "C to 4 Rh; C to 1 Rh (×4); C to 2 Rh; O to 2 Rh (×2)"}, "after": {"eV_against_the_top_on_the_structures_mesh": -0.88, "parting_C7–H8_Å": 2.65, "forming_H8–O14_Å": 0.98, "bonded": "C to 3 Rh; C to 1 Rh (×3); C to 2 Rh (×2); O to 2 Rh (×2)"}}, "at_the_top": {"bonds_to_the_slab_Å": {"C1–Rh(s)": [2.0, 2.01, 2.33, 2.34], "C2–Rh(s)": [2.2], "C4–Rh(s)": [2.08], "C5–Rh(s)": [2.33], "C7–Rh(s)": [2.15, 2.52], "C9–Rh(s)": [2.1], "O13–Rh(s)": [2.09, 2.13], "O14–Rh(s)": [1.98, 2.02]}, "own_bonds_Å": {"C1–C2": 1.43, "C2–C4": 1.47, "C4–C5": 1.45, "C5–C7": 1.48, "C7–C9": 1.46, "C4–C11": 1.52, "C9–C11": 1.53, "C11–O13": 1.43}, "bader_charge_e": -1.6, "bader_charges_e": {"C1": -0.35, "C2": -0.07, "C4": -0.08, "C5": -0.08, "C7": -0.31, "C9": -0.1, "C11": 0.51, "O13": -0.93, "O14": -0.86}, "work_function_eV": {"clean": 5.37, "with_it": 4.8}, "d_band_centre_of_the_bonded_atoms_when_clean_eV": -1.69, "largest_move_of_a_slab_atom_Å": 0.2, "wavenumbers_cm-1": "1592i 115 158 203 273 299 334 352 369 378 390 414 462 485 487 518 555 629 661 725 756 765 825 854 932 973 982 1109 1120 1139 1146 1192 1204 1243 1252 1295 1313 1379 2859 2992 3013 3070", "structure_Å": "C1 0.00 0.00 1.10; C2 -1.01 0.38 2.04; H3 -1.63 -0.36 2.56; C4 -1.28 1.81 2.18; C5 -2.60 2.39 2.05; H6 -3.52 1.87 2.33; C7 -2.49 3.86 1.86; H8 -3.02 5.18 1.80; C9 -1.08 4.16 2.05; H10 -0.74 5.14 2.41; C11 -0.26 2.93 2.41; H12 0.02 2.94 3.49; O13 0.96 2.82 1.69; O14 -2.94 6.40 1.50; Rh(s) 1.11 -1.33 0.10; Rh(s) 1.17 1.34 0.17; Rh(s) -1.58 -1.33 0.02; Rh(s) -1.64 1.39 0.18; Rh(s) -4.24 4.02 0.05; Rh(s) -1.45 4.07 -0.02; Rh(s) 1.19 4.09 0.05; Rh(s) -4.30 6.76 0.10; Rh(s) -1.55 6.75 0.08"}}, "run_times": ["a search for a fragment's poses with the learned potential PET-MAD (93 atoms): 634 s on 16 vCPUs (AMD EPYC).", "a search for a step's saddles with the learned potential PET-MAD (94 atoms): 991 s on 16 vCPUs (Intel Xeon).", "rev-vdW-DF2 search for a saddle and its ends in our DFT code, with the learned potential PET-MAD choosing the steps (94 atoms): 1,011 s on 16 vCPUs (AMD EPYC).", "rev-vdW-DF2 relaxation of a slab in our DFT code (80 atoms): 67 s on 16 vCPUs (Intel Xeon).", "rev-vdW-DF2 single point on a slab in our DFT code, with a search for lower electronic states, 3 runs (80 to 94 atoms): 36 to 691 s each on 16 vCPUs (AMD EPYC, Intel Xeon).", "r²SCAN+rVV10 single point on a slab in our DFT code, with a search for lower electronic states, 2 runs (80 to 94 atoms): 157 to 238 s each on 16 vCPUs (AMD EPYC).", "optB88-vdW single point on a slab in our DFT code, with a search for lower electronic states, 2 runs (80 to 94 atoms): 57 to 129 s each on 16 vCPUs (AMD EPYC, Intel Xeon).", "RPBE single point on a slab in our DFT code, with a search for lower electronic states, 2 runs (80 to 94 atoms): 92 to 153 s each on 16 vCPUs (Intel Xeon).", "searches for saddles and their ends with a learned potential, and not DFT (94 atoms): 19 s on one shared H100.", "rev-vdW-DF2 force constants of an adsorbate by finite differences in our DFT code, 3 runs (94 atoms): 676 to 1,644 s each on 16 vCPUs (AMD EPYC, Intel Xeon)."]}